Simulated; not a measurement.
{"formula": "SrBiMn2O6", "space_group": "I4mm", "property": "band gap", "method": {"name": "HSE06, without phonons or spin–orbit coupling", "program": "dft", "known_error": "In our tests HSE06 and r²SCAN disagreed on which magnets are half-metals, as on Co₂MnSi and Co₂FeSi, and we have no test of one spin's gap against measurement."}, "notes": ["HSE06 exaggerates a metal's splitting of the spins, and can make a half-metal of one that really has no such gap, or no moments.", "The calculation keeps the crystal's symmetry, so it could miss a gap that needs orbitals or charges to order, or atoms to pair.", "The remaining notes are on the crystal's structure and ground state.", "r²SCAN+U can choose the wrong magnetic order, or give one to a crystal that really has none."], "caution": "The crystal's structure or ground state is in some doubt; see the notes after the results.", "values": {"band_gap_eV": 0.0, "gap_of_one_spin_eV": 4.06, "sizes_of_the_largest_moments_within_atomic_spheres_μB": {"Mn": 3.11}}, "structure": {"cell": {"a": 5.478, "c": 7.803}, "sites": [["Sr", "2a", 0, 0, 0], ["Bi", "2a", 0, 0, 0.4555], ["Mn", "4b", 0, 0.5, 0.2567], ["O", "4b", 0, 0.5, 0.0129], ["O", "8c", 0.238, 0.238, 0.2738]], "relaxed_in": "r²SCAN+U (U = 1.7 eV on Mn)", "starting_structure": "a calculated one from the Materials Project"}, "ground_state": {"method": "r²SCAN+U", "program": "dft", "energy_above_hull_meV_per_atom": 18, "band_gap_eV": 0.0, "band_gap_with_spin_orbit_eV": 0.0, "magnetic_order": "ferromagnetic"}, "notes_on_the_results": {"notes": ["It is a half-metal in HSE06: the minority spin has a gap of 4.06 eV, with the Fermi level about 1.8 eV above the gap's lower edge.", "In r²SCAN+U it is a half-metal too.", "The remaining notes are on the crystal's structure and ground state.", "The crystal's relaxation began in space group C2 with 10 atoms in the primitive cell, and ended within 0.03 Å of the higher symmetry of space group I4mm.", "Another structure of this formula, one from the Materials Project in space group Cm, lies 7 meV per atom below the crystal.", "The crystal comes out as a metal with its U, which suits insulators: a U favours moments, and an order of charges or orbitals that would open a gap can be missed."]}, "run_times": {"this_property": ["HSE06 single point with band energies, 2 runs (10 atoms, 5×5×5 k-mesh, bands at 5 k-points, spin-polarised): 66 to 83 s each on 16 vCPUs (Intel Xeon).", "PBEsol+U single point, 6 runs (10 atoms, 3×3×3 k-mesh, spin-polarised): 8 to 11 s each on 4 vCPUs (Intel Xeon), summing to 59 s.", "PBEsol+U search for the lowest filling of the orbitals (10 atoms, 3×3×3 k-mesh, spin-polarised, light settings): 8 s on 4 vCPUs (Intel Xeon).", "Together these used 44 vCPU-minutes."]}}